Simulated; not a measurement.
{"series": "Wet etching by HF, with 1 further water molecule: Si–NHSiH₃, with NH₂ or F on the centre", "what_changes": "the number of F groups on the centre", "about": "These values are gathered from the members' own records, and the series may have further members that aren't given here. A pair of members is compared in the methods that have both. The methods disagree on it if two put it in opposite orders, each by more than any stated margin, and it's otherwise too close to tell if one is within that margin. Signs are counted likewise. A percentage is null where the mean size is within the margin. Agreement between methods doesn't show that they're right.", "quantities": [{"quantity": "the free-energy barrier at 25 °C, in kJ/mol, as the largest rise from the separate reactants, their complex or an intermediate", "methods_and_checks": ["Each cluster is a free molecule, whose name gives the bond that breaks after a dash, or as atoms 1 and 2 of its SMILES, and one step's rate isn't a film's etch rate. The functionals' values are def2-TZVPD single points by PySCF 2.15.1, in SMD water unless another continuum is named, on B3LYP-D4's structures, which a learned potential proposed, and with B3LYP-D4's vibrations. Any CCSD(T) is Psi4 1.11's DLPNO, with MP2's correction to the basis limit and ωB97M-V's solvation. The separate reactants are the cluster alone, and the etchant with its waters, each at 1 mol/L but for water, which is pure. Every method's barrier is along the path whose top is the lowest found by ωB97M-V, though it may start from a minimum beside that path, and every method's highest free energy is on that same path, which needn't be the lowest by the other methods. These calculations missed their check against measurements. ωB97M-V's barriers are 13 kJ/mol (17%) off on average for molecules in water, and order 49 of 53 clearly different pairs rightly, but its differences are about as far off as the measured ones are large. Against films' etch rates it's 27 kJ/mol (30%) off for Si, Ge and their compounds, and 44 (54%) too low for metals' oxides. It orders only 24 of 35 clear pairs of films rightly, and wrongly makes nitride faster than silica in dilute HF, and Ge slower than Si in H₂O₂."]}, {"quantity": "the path's highest free energy above the separate reactants at 25 °C, in kJ/mol", "methods_and_checks": ["Each cluster is a free molecule, whose name gives the bond that breaks after a dash, or as atoms 1 and 2 of its SMILES, and one step's rate isn't a film's etch rate. The functionals' values are def2-TZVPD single points by PySCF 2.15.1, in SMD water unless another continuum is named, on B3LYP-D4's structures, which a learned potential proposed, and with B3LYP-D4's vibrations. Any CCSD(T) is Psi4 1.11's DLPNO, with MP2's correction to the basis limit and ωB97M-V's solvation. The separate reactants are the cluster alone, and the etchant with its waters, each at 1 mol/L but for water, which is pure. Every method's barrier is along the path whose top is the lowest found by ωB97M-V, though it may start from a minimum beside that path, and every method's highest free energy is on that same path, which needn't be the lowest by the other methods. These calculations missed their check against measurements. ωB97M-V's barriers are 13 kJ/mol (17%) off on average for molecules in water, and order 49 of 53 clearly different pairs rightly, but its differences are about as far off as the measured ones are large. Against films' etch rates it's 27 kJ/mol (30%) off for Si, Ge and their compounds, and 44 (54%) too low for metals' oxides. It orders only 24 of 35 clear pairs of films rightly, and wrongly makes nitride faster than silica in dilute HF, and Ge slower than Si in H₂O₂."], "members": [{"member": "Si(NH₂)₂F–NHSiH₃", "ωB97M-V": 31.4, "PBE0-D3(BJ)": 32.0, "r²SCAN-D4": 25.1, "LC-ωPBE-D3(BJ)": 30.7, "CCSD(T)": 37.3, "ωB97M-V in C-PCM": 38.8}, {"member": "SiF₃–NHSiH₃", "ωB97M-V": 46.5, "PBE0-D3(BJ)": 52.3, "r²SCAN-D4": 41.8, "LC-ωPBE-D3(BJ)": 50.8, "CCSD(T)": 56.3, "ωB97M-V in C-PCM": 64.5}], "agreement": {"margin": 4.0, "all methods": {"on_each_member's_sign": {"agree": 2, "disagree": 0}, "on_each_pair's_order": {"agree": 1, "disagree": 0}}, "PBE0-D3(BJ) against ωB97M-V": {"on_each_member's_sign": {"agree": 2, "disagree": 0}, "on_each_pair's_order": {"agree": 1, "disagree": 0}, "mean_difference": 3.2, "mean_absolute_difference_as_percent_of_the_mean_size": 8.2, "mean_absolute_difference_in_changes_between_members_as_percent_of_their_mean_size": 34.4}, "r²SCAN-D4 against ωB97M-V": {"on_each_member's_sign": {"agree": 2, "disagree": 0}, "on_each_pair's_order": {"agree": 1, "disagree": 0}, "mean_difference": -5.5, "mean_absolute_difference_as_percent_of_the_mean_size": 14.1, "mean_absolute_difference_in_changes_between_members_as_percent_of_their_mean_size": 10.6}, "LC-ωPBE-D3(BJ) against ωB97M-V": {"on_each_member's_sign": {"agree": 2, "disagree": 0}, "on_each_pair's_order": {"agree": 1, "disagree": 0}, "mean_difference": 1.8, "mean_absolute_difference_as_percent_of_the_mean_size": 6.4, "mean_absolute_difference_in_changes_between_members_as_percent_of_their_mean_size": 33.1}, "CCSD(T) against ωB97M-V": {"on_each_member's_sign": {"agree": 2, "disagree": 0}, "on_each_pair's_order": {"agree": 1, "disagree": 0}, "mean_difference": 7.85, "mean_absolute_difference_as_percent_of_the_mean_size": 20.2, "mean_absolute_difference_in_changes_between_members_as_percent_of_their_mean_size": 25.8}, "ωB97M-V in C-PCM against ωB97M-V": {"on_each_member's_sign": {"agree": 2, "disagree": 0}, "on_each_pair's_order": {"agree": 1, "disagree": 0}, "mean_difference": 12.7, "mean_absolute_difference_as_percent_of_the_mean_size": 32.6, "mean_absolute_difference_in_changes_between_members_as_percent_of_their_mean_size": 70.2}}}, {"quantity": "the free energy of the whole reaction with the neutral reagent, between separate molecules with no explicit water at 25 °C, in kJ/mol", "methods_and_checks": ["Each cluster is a free molecule, whose name gives the bond that breaks after a dash, or as atoms 1 and 2 of its SMILES, and one step's rate isn't a film's etch rate. The functionals' values are def2-TZVPD single points by PySCF 2.15.1, in SMD water unless another continuum is named, on B3LYP-D4's structures, which a learned potential proposed, and with B3LYP-D4's vibrations. Any CCSD(T) is Psi4 1.11's DLPNO, with MP2's correction to the basis limit and ωB97M-V's solvation. The separate reactants are the cluster alone, and the etchant with its waters, each at 1 mol/L but for water, which is pure.", "Against eight measured equilibria, ωB97M-V's net reactions are 28 kJ/mol (109%) too favourable for the four in which HF replaces a borate's OH, and 6 (47%) off on average for the rest.", "Against the NBS tables (Wagman et al., J. Phys. Chem. Ref. Data 11, Suppl. 2, 1982), ωB97M-V in SMD hydrates a lone HF 14 kJ/mol (43%) too weakly, and a water 4 kJ/mol (16%) too strongly, which by itself makes the side with HF too high."], "members": [{"member": "Si(NH₂)₂F–NHSiH₃", "ωB97M-V": -77.1, "PBE0-D3(BJ)": -72.6, "r²SCAN-D4": -81.5, "LC-ωPBE-D3(BJ)": -72.2, "CCSD(T)": -76.4, "ωB97M-V in C-PCM": -78.3}, {"member": "SiF₃–NHSiH₃", "ωB97M-V": -42.2, "PBE0-D3(BJ)": -39.2, "r²SCAN-D4": -49.1, "LC-ωPBE-D3(BJ)": -36.0, "CCSD(T)": -45.0, "ωB97M-V in C-PCM": -45.2}], "agreement": {"margin": 4.0, "all methods": {"on_each_member's_sign": {"agree": 2, "disagree": 0}, "on_each_pair's_order": {"agree": 1, "disagree": 0}}, "PBE0-D3(BJ) against ωB97M-V": {"on_each_member's_sign": {"agree": 2, "disagree": 0}, "on_each_pair's_order": {"agree": 1, "disagree": 0}, "mean_difference": 3.75, "mean_absolute_difference_as_percent_of_the_mean_size": 6.3, "mean_absolute_difference_in_changes_between_members_as_percent_of_their_mean_size": 4.3}, "r²SCAN-D4 against ωB97M-V": {"on_each_member's_sign": {"agree": 2, "disagree": 0}, "on_each_pair's_order": {"agree": 1, "disagree": 0}, "mean_difference": -5.65, "mean_absolute_difference_as_percent_of_the_mean_size": 9.5, "mean_absolute_difference_in_changes_between_members_as_percent_of_their_mean_size": 7.2}, "LC-ωPBE-D3(BJ) against ωB97M-V": {"on_each_member's_sign": {"agree": 2, "disagree": 0}, "on_each_pair's_order": {"agree": 1, "disagree": 0}, "mean_difference": 5.55, "mean_absolute_difference_as_percent_of_the_mean_size": 9.3, "mean_absolute_difference_in_changes_between_members_as_percent_of_their_mean_size": 3.7}, "CCSD(T) against ωB97M-V": {"on_each_member's_sign": {"agree": 2, "disagree": 0}, "on_each_pair's_order": {"agree": 1, "disagree": 0}, "mean_difference": -1.05, "mean_absolute_difference_as_percent_of_the_mean_size": 2.9, "mean_absolute_difference_in_changes_between_members_as_percent_of_their_mean_size": 10.0}, "ωB97M-V in C-PCM against ωB97M-V": {"on_each_member's_sign": {"agree": 2, "disagree": 0}, "on_each_pair's_order": {"agree": 1, "disagree": 0}, "mean_difference": -2.1, "mean_absolute_difference_as_percent_of_the_mean_size": 3.5, "mean_absolute_difference_in_changes_between_members_as_percent_of_their_mean_size": 5.2}}}]}